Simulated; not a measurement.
{"formula": "BaSnF4", "space_group": "P4/nmm", "property": "Raman spectrum", "method": {"name": "harmonic modes at Γ, from force constants by displacements in r²SCAN+rVV10, and Born charges and Raman tensors by perturbation theory in r²SCAN, with Placzek's formula for a powder's areas at 532 nm and 300 K, off resonance", "program": "The DFT code, with our own scripts for the modes, their symmetries and their areas", "known_error": "In our tests on 40 insulators, half of 110 measured Raman lines were met within 1.4%, and nine in ten within 7%; the line of largest area was the one that is measured strongest in 8 of 10 crystals (whose spectra we took from memory), and no efficiency was set against a measured one."}, "notes": ["Strongest means of largest area. Widths aren't calculated, and a narrow line may stand taller.", "Only a few kinds of bond are examined in naming a mode's motion, so it may also stretch others.", "The values leave out spin–orbit coupling.", "The remaining notes are on the crystal's structure and ground state.", "The gap of a halide in r²SCAN+rVV10 is typically 25 to 35% too narrow, by our tests."], "caution": "Some of these results are doubtful; see the notes after them.", "structure": {"origin_choice": 2, "cell": {"a": 4.307, "c": 10.822}, "sites": [["Ba", "2c", 0.25, 0.25, 0.1367], ["Sn", "2c", 0.25, 0.25, 0.6199], ["F", "2a", 0.75, 0.25, 0], ["F", "2c", 0.25, 0.25, 0.8116], ["F", "4f", 0.75, 0.25, 0.3186]], "relaxed_in": "r²SCAN+rVV10", "starting_structure": "a calculated one from the Materials Project"}, "values": {"lines_allowed_by_symmetry": 12, "strongest_line_cm-1": 50, "strongest_line_percent_of_area": 23, "strongest_line_efficiency_1e-9_per_cm_per_sr": 67, "total_efficiency_1e-9_per_cm_per_sr": 290, "lines": [{"frequency_cm-1": 50, "symmetry": "Eg", "area_percent_of_strongest": 100, "kinetic_energy_and_motion": "Sn 71%, F 29%"}, {"frequency_cm-1": 66, "symmetry": "Eg", "area_percent_of_strongest": 24, "kinetic_energy_and_motion": "Ba 62%, F 36%"}, {"frequency_cm-1": 70, "symmetry": "A1g", "area_percent_of_strongest": 74, "kinetic_energy_and_motion": "Sn 60%, F 24%, Ba 17%"}, {"frequency_cm-1": 106, "symmetry": "Eg", "area_percent_of_strongest": 10, "kinetic_energy_and_motion": "F 58%, Ba 35%"}, {"frequency_cm-1": 147, "symmetry": "Eg", "area_percent_of_strongest": 90, "kinetic_energy_and_motion": "F 79%, Sn 20%"}, {"frequency_cm-1": 154, "symmetry": "A1g", "area_percent_of_strongest": 12, "kinetic_energy_and_motion": "Ba 82%, Sn 17%"}, {"frequency_cm-1": 220, "symmetry": "B1g", "area_percent_of_strongest": "<1", "kinetic_energy_and_motion": "F 100%"}, {"frequency_cm-1": 239, "symmetry": "B1g", "area_percent_of_strongest": 18, "kinetic_energy_and_motion": "F 100%"}, {"frequency_cm-1": 269, "symmetry": "Eg", "area_percent_of_strongest": 20, "kinetic_energy_and_motion": "F 98%"}, {"frequency_cm-1": 304, "symmetry": "A1g", "area_percent_of_strongest": 1, "kinetic_energy_and_motion": "F 91%"}, {"frequency_cm-1": 325, "symmetry": "Eg", "area_percent_of_strongest": 2, "kinetic_energy_and_motion": "F 100%; stretches Sn–F"}, {"frequency_cm-1": 457, "symmetry": "A1g", "area_percent_of_strongest": 91, "kinetic_energy_and_motion": "F 84%; stretches Sn–F"}], "optical_modes_by_where_symmetry_allows_them": {"Raman": "4A1g + 2B1g + 6Eg", "infrared": "4A2u + 5Eu", "neither Raman nor infrared": "B2u"}, "mean_electronic_permittivity": 3.1}, "ground_state": {"method": "r²SCAN+rVV10", "program": "dft", "energy_above_hull_meV_per_atom": 0, "magnetic_order": "none"}, "notes_on_the_results": {"notes": ["The line at 457 cm⁻¹ is 91% as strong as the strongest, so a small error could make them change places.", "For the three strongest lines, the sites with at least 15% of the kinetic energy are: Sn (71%) in the Eg line at 50 cm⁻¹; F2 (79%) in the A1g line at 457 cm⁻¹; F3 (67%) and Sn (20%) in the Eg line at 147 cm⁻¹. An element's sites are numbered in the structure's order.", "A separate calculation of its harmonic spectrum, by frozen waves, found no imaginary mode at its own wavevectors."]}, "run_times": {"this_property": ["r²SCAN+rVV10 finite-difference Γ-point phonons with their ground state (12 atoms, 64 k-points): 29 s on 16 vCPUs (AMD EPYC).", "r²SCAN DFPT permittivity and Born charges with their ground state (12 atoms, 64 k-points, further k-points of its own for the field's response): 11 s on 16 vCPUs (AMD EPYC).", "r²SCAN DFPT Raman tensors and χ⁽²⁾ with their ground state (12 atoms, 32 k-points, 50-point k-mesh for the density and further k-points of its own for the field's response): 41 s on 16 vCPUs (AMD EPYC).", "Together these used 22 vCPU-minutes."]}}